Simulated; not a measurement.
{"title": "Diffusion of Cd through WSi₂, by Si vacancies", "series": ["Cd in silicides, on a non-metal's site", "Guests in WSi₂, on the Si site"], "method": "Plane-wave PAW DFT in our DFT code, in a neutral periodic cell of the ideal crystal, of fixed size, at 0 K, with no zero-point energy or spin–orbit coupling. The learned potential PET-OMat-S 1.0 proposed starting structures, and gives none of the values. r²SCAN relaxed them with quicker settings: a 2×2×2 k-mesh, a smearing of 0.2 eV, coarser grids, larger cores for a host's late metals, and plane waves that fade out around 390 eV. r²SCAN's energies are single points at those structures, on a 5×5×5 mesh (interpolated from a coarser one) with that cutoff at 390 eV and a search for lower electronic and magnetic states, and are extrapolated from a smearing of 0.1 eV to none. PBEsol, RPBE and optB86b-vdW gave single points on the coarse mesh, with spin only where r²SCAN has moments and with those structures stretched to each one's own lattice, and take r²SCAN's correction for the mesh.", "search": "The potential found 14 forms and tried 40 paths between them. r²SCAN then made 8 relaxations, screened the saddles that could matter by single points, and made 4 climbing-image elastic bands, from bent starts. No saddle's vibrations were calculated. The search allows one vacancy, within 4.7 Å of the guest, and at most one host atom on a wrong site, so it leaves out clusters of vacancies. This is diffusion through the perfect lattice, while in a real film grain boundaries are often much faster.", "definitions": "The migration barrier is the highest saddle of the lowest path found on which the guest can travel without end, over the defect's lowest form. The pair has to travel as a whole, so the vacancy must also get round the guest, or leave it and come back. A binding energy is positive where the two attract. The activation energies are the highest saddle over the lone guest on its site, with and without the cost of making the vacancy, and hold at low temperature while few guests are paired. But where a vacancy costs less than the binding energy, most guests on these sites are paired in equilibrium, so the one with equilibrium vacancies counts from the pair, and equals the migration barrier. Clusters aren't allowed for. A guest that prefers another sort of site has to pay that difference too. A removed host atom goes to a reservoir at either of two limits. Each is where the host meets that pure element (body-centred cubic W; diamond-cubic Si) or, if that comes first, where the other element's vacancies cost nothing. Each method has its own limits, which are named as in r²SCAN. These are outer bounds, which ignore antisites, the host's other compounds and any that the guest would form. A relaxation volume is by how much the defect would swell the crystal at a fixed shape (which the bulk modulus also assumes), and directions are on the conventional cell's three axes.", "known_errors": "Against measurements, the main method's activation energies with equilibrium vacancies, taken at a pure element's chemical potential or midway between the two and not at these records' narrower limits, were 51% off on average (2.25 eV, and at worst 101% too high, for Mo in MoSi₂) for 10 cases in TiC, ZrC, NbC, NiAl, MoSi₂, TiSi₂, CoSi₂ and TiN, and 9 were too high. That misses our mark for the values. The other functionals erred alike. The cell's size and the search's limits explain a part. The rest, which wasn't tested, is probably that real samples are off stoichiometry, and diffuse by clusters of defects or along boundaries. So diffusion in a real film may be many decades faster. The barrier wasn't checked apart from the other terms. In tests, a final mesh 1.6 times as dense moved 9 barriers by 0.01 eV on average (0.4% of their size, and 0.03 eV at most), and 21 vacancies' formation energies by 0.03 eV on average (1.4% of their size, and 0.13 eV at most). Cells of twice the size moved 14 barriers by 0.09 eV on average (3.0% of their size, and 0.39 eV at most), and 12 vacancies' formation energies by 0.07 eV on average (2.3% of their size, and 0.29 eV at most). VASP in our DFT code's place moved 7 barriers by 0.01 eV on average (0.3% of their size, and 0.02 eV at most), and 4 vacancies' formation energies by 0.01 eV on average (0.3% of their size, and 0.02 eV at most). The search can miss a lower path or form. Of 53 routes that a test searched again, twice as hard and with other potentials, 4 ended with a saddle or a resting form over 0.1 eV lower, and 2 with one that much higher, by up to 23% of the barrier. Binding energies are less sure in proportion. The denser mesh moved 7 of them by 0.03 eV on average (9% of their size, and 0.06 eV at most), and the larger cells moved 10 by 0.04 eV (10%, and 0.14 eV at most).", "doubts": ["Some of these results are doubtful; see the notes after them."], "host": {"name": "WSi₂", "structure": "tetragonal MoSi₂ type", "space_group": "I4/mmm (139)", "r²SCAN lattice constants, Å": [3.212, 3.212, 7.804], "r²SCAN bulk modulus, GPa": 234, "supercell": "192 sites, at least 15.03 Å from their images", "formation energy, eV per atom": {"r²SCAN": -0.31, "PBEsol": -0.45, "RPBE": -0.3, "optB86b-vdW": -0.31}, "r²SCAN mean Bader charges, e": {"W": 0.09, "Si": -0.04}, "r²SCAN chemical potentials, in eV from the pure elements'": {"Si-rich": {"W": -0.94, "Si": 0.0}}}, "values": {"migration barrier, eV": {"r²SCAN": 0.84, "PBEsol": 0.81, "RPBE": 0.79, "optB86b-vdW": 0.75}, "vacancy's formation energy, eV": {"against pure Si": {"PBEsol": 2.3, "RPBE": 1.8, "optB86b-vdW": 1.94}, "Si-rich": {"PBEsol": 2.3, "RPBE": 1.8, "optB86b-vdW": 1.94}}, "activation energy with equilibrium vacancies, eV": {"Si-rich": {"r²SCAN": 2.97, "PBEsol": 3.14, "RPBE": 2.58, "optB86b-vdW": 2.73}}, "binding energy of the lowest pair, eV": {"r²SCAN": -0.1, "PBEsol": -0.03, "RPBE": 0.01, "optB86b-vdW": -0.03}, "activation energy at a fixed concentration of vacancies, eV": {"r²SCAN": 0.94, "PBEsol": 0.84, "RPBE": 0.78, "optB86b-vdW": 0.78}, "r²SCAN binding energy of a pair 4.54 Å apart, partly with the quicker settings, eV": -0.38, "the path's highest hop that moves the guest": {"in which": "the guest moves 2.12 Å", "its top over the lowest pair, eV": {"r²SCAN": 0.51, "PBEsol": 0.51, "RPBE": 0.45, "optB86b-vdW": 0.47}}, "directions": "That barrier is for travel within the (0 0 1) plane or any equivalent. A vacancy that goes further than 4.7 Å from the guest wasn't tried, and might open more directions at that barrier.", "migration barrier in all three dimensions (an upper bound), eV": {"r²SCAN": 1.69, "PBEsol": 1.58, "RPBE": 1.53, "optB86b-vdW": 1.41}}, "rates": {"about": "Each is log₁₀ of a rate in s⁻¹, as ν exp(−E/kT) with that functional's energy. ν is 5.2 THz, the frequency in a sine-shaped well of the limiting hop's r²SCAN height, length and mass. That leaves out the entropy and the number of equivalent hops, which can add two or more decades, and an error of 0.1 eV is 0.75 decades at 400 °C.", "one pair's passages over the highest saddle": {"100 °C": {"r²SCAN": 1.3, "PBEsol": 1.8, "RPBE": 2.1, "optB86b-vdW": 2.6}, "400 °C": {"r²SCAN": 6.4, "PBEsol": 6.6, "RPBE": 6.8, "optB86b-vdW": 7.1}, "800 °C": {"r²SCAN": 8.8, "PBEsol": 8.9, "RPBE": 9.0, "optB86b-vdW": 9.2}}}, "the lowest form, in r²SCAN": {"form": "The guest is on a site of Si, 0.26 Å from its centre. Empty site: Si (2.4 Å from the guest).", "guest's nearest atoms' distances, Å": {"Si": [2.57, 2.57, 2.7, 2.75, 2.94, 2.94, 3.32, 3.32], "W": [2.66, 2.68, 2.79, 2.79, 2.94]}, "guest's Bader charge, e": 0.1, "guest's Bader volume, Å³": 14.7, "guest's moment, μB": 0.0, "relaxation volume, Å³": 6.2, "atoms around the guest (x y z from it, Å)": "Si 1.46 1.72 -1.23; Si -1.72 -1.46 -1.23; W -0.22 0.22 -2.64; W 1.53 -1.53 1.58; Si -0.15 0.15 2.69; Si -1.75 1.75 -1.21; W 1.51 1.82 1.47; W -1.82 -1.51 1.47; Si 2.93 0.04 0.10; Si -0.04 -2.93 0.10; W -1.80 1.80 1.46; Si -3.31 0.14 0.13; Si -0.14 3.31 0.13"}, "the highest saddle, in r²SCAN": {"on a hop in which": "an atom of Si moves 2.31 Å", "that atom's nearest atoms' distances, Å": {"W": [2.38, 2.44, 2.86], "Si": [2.44, 2.54, 2.82], "Cd": [2.66]}, "guest's nearest atoms' distances, Å": {"Si": [2.6, 2.6, 2.64, 2.66, 2.68, 3.1, 3.23, 3.24], "W": [2.69, 2.73, 2.76, 2.77, 2.81]}, "guest's Bader charge, e": -0.01, "guest's Bader volume, Å³": 14.3, "guest's moment, μB": 0.0, "relaxation volume, Å³": 8.1}, "path": {"about": "Energies here are r²SCAN's with the quicker settings, over form A, which is the lowest with the final ones. These hops can be repeated without end, and each round advances the guest by 1.61 Å along [0 1 0] on average.", "forms": {"A": {"energy, eV": 0.0, "form": "The guest is on a site of Si, 0.26 Å from its centre. Empty site: Si (2.4 Å from the guest)."}, "B": {"energy, eV": 0.52, "form": "The guest is on a site of Si, 0.07 Å from its centre. Empty site: Si (3.2 Å from the guest)."}}, "hops": [{"from": "A", "to": "B", "in which": "an atom of Si moves 2.31 Å", "top, eV": 0.85}, {"from": "B", "to": "A", "in which": "an atom of Si moves 2.31 Å", "top, eV": 0.85}, {"from": "A", "to": "A", "in which": "the guest moves 2.12 Å", "top, eV": 0.53}]}, "notes_on_the_results": {"doubts": ["In r²SCAN the guest and a vacancy on the Si sites still repel by 0.38 eV when 4.54 Å apart. If that comes from the cell's size, that site's solution, binding and activation energies are off by up to as much."]}, "run_times": ["r²SCAN relaxation of the perfect supercell, in our DFT code (192 atoms): 130 s on 16 vCPUs (AMD EPYC).", "r²SCAN single points at the full cutoff, on the fine mesh with a search for lower electronic states, and on the coarse mesh, in our DFT code, 2 runs (191 to 192 atoms): 823 to 956 s each on 32 vCPUs (AMD EPYC).", "single points in PBEsol, RPBE, optB86b-vdW, in our DFT code, 2 runs (191 to 192 atoms): 189 to 265 s each on 8 vCPUs (AMD EPYC).", "relaxations of a reference crystal or molecule in each functional, in our DFT code, 8 runs (1 to 8 atoms): 4 to 53 s each on 8 vCPUs (AMD EPYC, AMD EPYC 9755, Intel Xeon 6975P-C).", "a search for forms and paths with the learned potential PET-OMat-S 1.0, which only proposes structures (191 atoms): 462 s on 8 vCPUs (AMD EPYC).", "a stretch of the search for the lowest path, which is many r²SCAN relaxations and elastic bands, in our DFT code (191 atoms): 123 s on one H100.", "r²SCAN single points at the full cutoff, on the fine mesh with a search for lower electronic states, and on the coarse mesh, in our DFT code, 6 runs (191 to 192 atoms): 46 to 62 s each on one H100.", "single points in PBEsol, RPBE, optB86b-vdW, in our DFT code, 2 runs (191 to 192 atoms): 12 to 50 s each on one H100.", "a search for single sites' forms with the learned potential PET-OMat-S 1.0, which only proposes structures, 2 runs (191 to 192 atoms): 41 to 248 s each on 4 vCPUs (Intel Xeon).", "r²SCAN relaxations of one site, in our DFT code, 2 runs (191 to 192 atoms): 141 to 263 s each on 8 vCPUs (AMD EPYC, AMD EPYC 9755)."]}